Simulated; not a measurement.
{"formula": "La3Cu4Sb4O2", "space_group": "I4/mmm", "property": "optical response and colour of a metal", "method": {"name": "r²SCAN", "program": "dft", "known_error": "In our tests on 21 metals, its reflectance near 633 nm missed the measured one by 4 percentage points in the median, but by 19 to 28 in copper, TiN and AuAl₂, and in an earlier test by 38 in VN."}, "notes": ["The spectrum is that of independent particles, without local fields or spin–orbit coupling. The free electrons' damping isn't calculated, but taken as 0.1 eV. The transitions between bands are smeared by 0.1 eV, and their lifetimes, which would smooth peaks and dips, are left out.", "A reflectance is a flat surface's at normal incidence, and the colour is that of its mirror reflection in daylight. They and ε are means over polarisations. The film is free-standing and has that mean ε, and the sunlight is AM1.5G. The sphere is far smaller than the wavelength, and a value for a range is a mean over photon energy.", "r²SCAN puts the filled d bands of Cu too high, so any transitions from them begin too low, in a true metal by some tenths of an eV. r²SCAN misplaces the f levels of La, so the transitions from or to them are unreliable.", "The lowest plasmon is taken as the first energy at which ε₁ rises through zero with an ε₂ under 2, or under 5 if that zero is sharp. The strongest peak of energy loss can lie far higher. Over 8 eV ε₁ often grazes zero, so the plasmon can be many eV wide, and another zero could have counted. Its energy hasn't been tested against measurement."], "structure": {"cell": {"a": 4.266, "c": 29.87}, "sites": [["La", "2a", 0, 0, 0], ["La", "4e", 0, 0, 0.288], ["Cu", "8g", 0, 0.5, 0.1], ["Sb", "4e", 0, 0, 0.1488], ["Sb", "4e", 0, 0, 0.4501], ["O", "4d", 0, 0.5, 0.25]], "relaxed_in": "r²SCAN", "starting_structure": "a calculated one from the Open Quantum Materials Database"}, "values": {"unscreened_plasma_energy_of_free_electrons_eV": 2.8, "least_unscreened_plasma_energy_over_polarisations_eV": 0.63, "polarisation_of_plasmon_and_onset": "across c", "lowest_plasmon_eV": 13.74, "interband_onset_eV": null, "reflectance_percent": {"450 nm": 46, "550 nm": 47, "633 nm": 50, "650 nm": 49}, "permittivity_at_633_nm": {"ε1": 1.0, "ε2": 15}, "interband_ε2": {"0.5 eV": 13, "0.75 eV": 24, "1 eV": 13, "1.25 eV": 5.7, "1.5 eV": 9.3, "2 eV": 14, "3 eV": 11, "5 eV": 7.2}, "colour_CIELAB": {"L*": 75, "a*": 1, "b*": 3, "C*": 3}, "sunlight_absorbed_by_an_opaque_piece_percent": 54, "daylight_through_a_10_nm_film_percent": 31, "width_of_hyperbolic_range_eV": 0.2, "absorption_of_a_small_sphere_in_water_um2_per_um3": {"400 to 700 nm": 14, "700 to 1350 nm": 6.5}, "mean_interband_ε2_from_800_to_2500_nm": 13}, "ground_state": {"method": "r²SCAN", "program": "dft", "energy_above_hull_meV_per_atom": 36, "magnetic_order": "none"}, "notes_on_the_results": {"notes": ["The free electrons' plasma energy is 2.80 eV (3.4 across c and 0.6 along c). The plasmon is given for light polarised across c, where the crystal conducts best. That polarisation's ε₁ first rises through zero at 0.67 eV, but with an ε₂ of 21 that is too damped to count as a plasmon. The lowest zero that is sharp, or has little loss, is the plasmon at 13.74 eV.", "Up to 8 eV, the mean ε₂ of the transitions between bands has local peaks of 25 at 0.8 eV, 29 at 1.8 eV, 16 at 2.5 eV and 7.5 at 6.0 eV. For light polarised across c, the ε₂ of the transitions between bands is already over 1 at 0.3 eV, the lowest energy that is looked at, so no onset is given. A clear window, in which it stays under 1 just above the plasmon, is looked for only where the plasmon lies under 5 eV.", "At 633 nm, by axis, ε is 13 + 8.3i across c and −23 + 29i along c. Depending on the polarisation, it reflects 37% across c and 76% along c, a contrast of 39 points.", "Between 0.5 and 5 eV, a small sphere of it in water absorbs with its most prominent peak at 1.21 eV, where its cross-section for each volume is 11 μm² per μm³ and ε is −1.1 + 7.5i for the polarisation that absorbs most. By 5 eV that cross-section has risen further, to 64. The sphere's plasmon needs ε₁ near −3.5 and a small ε₂.", "From 0.3 eV, the lowest energy that is looked at, to 0.50 eV the crystal is hyperbolic: ε₁ is negative for one polarisation and positive for another, and in both larger in size than ε₂. The loss matters least at 0.31 eV, where ε is −88 + 41i across c and 35 + 11i along c. Its upper end is set by the negative ε₁, and just beyond it ε is −17 + 18i across c."]}, "run_times": {"this_property": ["r²SCAN single point with independent-particle optics (13 atoms, 200 k-points, 206 bands, k·p interpolation between the k-points): 92 s on 4 vCPUs (AMD EPYC)."]}}